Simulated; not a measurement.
{"fragment": "CH3CHO", "formula": "C2H4O", "face": "Ir(100)", "about": "Part of a network of reactions for the thermal atomic layer deposition of Ir on itself. The slab was cut from the crystal at rev-vdW-DF2's lattice (a = 3.859 Å), and is 7.7 Å thick, with its lowest 60% of atoms held. In rev-vdW-DF2 its surface energy is 22% above that of the lowest face that was tried, (111). In rev-vdW-DF2's tests of this slab with Cl, CO and an adatom, a finer k-mesh than the energies' moved an energy of adsorption by up to 0.009 eV (0.5%), a wider cell (where the site was the same) by 0.02 eV (0.9%), and more held layers by 0.06 eV (3.3%), where the percentages are of those energies' mean size. This face is as it was cut. A real clean Ir(100) takes on a denser, nearly hexagonal top layer, which many adsorbates undo, and which wasn't calculated.", "method": "Plane-wave PAW DFT. rev-vdW-DF2 made the structures and vibrations, from starts that learned potentials proposed, and r²SCAN+rVV10, optB88-vdW and RPBE are single points on those structures. optB88-vdW is close kin to rev-vdW-DF2, so their agreement shows little, and RPBE has no dispersion, so it binds large fragments too weakly. A star marks what is adsorbed. Each fragment is alone in its cell on a clean face, where a film that grows is crowded and rough. Energies are electronic, with no zero-point energy unless they say so. The slab is Ir80, with its lowest 48 atoms held, in a cell of 1.19 nm² by 25 Å, with a dipole correction. Its k-mesh is 2×2 shifted for structures and 3×3 shifted for energies, which are extrapolated from a Gaussian smearing of 0.2 eV. Each energy had a search for lower electronic states. rev-vdW-DF2's also tested for a magnet, and the other methods have spin only where it found one. Free molecules and solids were relaxed in rev-vdW-DF2 too, in cells and meshes of their own, and each method has one cutoff for them and the slab. Atoms count as bonded within 1.22 times the sum of their covalent radii plus 0.1 Å, and hollows of different stacking aren't told apart. Wavenumbers are with the slab held still, so by the reduced mass the stretch of a bond to one of its atoms is too low, by up to about half where that atom is much the lighter.", "search": "The learned potential PET-MAD relaxed 112 starts, which were made by docking it at random sites. It then tried 64 changes to the lowest. Another learned potential relaxed 144 more starts. DFT relaxed 4 of the proposed structures.", "known_errors": ["Against 9 binding energies of H, O and small molecules on Ru, Rh and Ir, derived from measurements, the mean absolute error was 0.33 eV (29% of the mean size) in rev-vdW-DF2, 0.49 (43%) in r²SCAN+rVV10, 0.33 (29%) in optB88-vdW and 0.29 (25%) in RPBE. In rev-vdW-DF2, all of them were too strong. RPBE's error is mostly that of NH₃ and two alkanes, which it binds too weakly or not at all. In rev-vdW-DF2, 7 differences between them of over 0.2 eV (0.61 on average) were 25% off, and 100% had the right sign. So rev-vdW-DF2 missed our pass mark (0.2 eV and 25%, with differences under 50% off and 85% right in sign). Trends between faces are barely tested. No measured case had a halogen, a precursor or a large ligand, or was on Mo or a compound.", "A random 75 early fragments were searched again, about three times as hard and from another seed. In rev-vdW-DF2 that found a state over 0.1 eV lower (3% of a mean formation energy) in 6 of them, by at most 0.8 eV. The larger ones among them had had about 50 to 65 starts on PET-MAD, where later ones have 112."], "first_starts_that_became_something_else_on_PET-MAD": {"CH3CO* + H*": 9}, "adsorption_energy_eV": {"reaction": "CH3CHO(g) → CH3CHO*", "rev-vdW-DF2": -1.17, "r²SCAN+rVV10": -1.4, "optB88-vdW": -1.16, "RPBE": -0.26, "range": "1.14 eV, 114% of their mean size (0.24 eV without RPBE)", "signs": "agree"}, "formation_energy_eV": {"reaction": "2 CH4(g) + H2O(g) → CH3CHO* + 3 H2(g)", "rev-vdW-DF2": 1.38, "r²SCAN+rVV10": 1.47, "optB88-vdW": 1.33, "RPBE": 2.45, "range": "1.12 eV, 68% of their mean size (0.14 eV without RPBE)", "signs": "agree"}, "desorption": {"about": "Whole, by detailed balance with an ideal gas, assuming that every collision sticks with no barrier, on 15 sites a nm². It may react sooner. The adsorbate's atoms vibrate harmonically on a rigid slab, with imaginary modes and those under 50 cm⁻¹ raised to that, which understates the entropy of what is loosely bound.", "°C": [200, 300, 400], "rev-vdW-DF2_zero_point_change_on_adsorbing_eV": 0.03, "free_energy_of_adsorption_at_10_Pa_eV": {"rev-vdW-DF2": [0.16, 0.42, 0.69], "r²SCAN+rVV10": [-0.08, 0.19, 0.46], "optB88-vdW": [0.17, 0.44, 0.7]}, "log10_rate_constant_per_s": {"rev-vdW-DF2": [5.7, 7.8, 9.2], "r²SCAN+rVV10": [3.3, 5.7, 7.5], "optB88-vdW": [5.9, 7.9, 9.3], "range": [2.6, 2.2, 1.8]}, "unbound_at_this_structure_or_too_weakly_bound_for_a_rate_in": ["RPBE"]}, "in_rev-vdW-DF2": {"bonded": "C to 1 Ir; O to 1 Ir", "bonds_to_the_slab_Å": {"C5–Ir(s)": [2.14], "O7–Ir(s)": [1.98]}, "own_bonds_Å": {"C1–H2": 1.1, "C1–H3": 1.1, "C1–H4": 1.1, "C1–C5": 1.51, "C5–H6": 1.11, "C5–O7": 1.38}, "bader_charge_e": -0.35, "bader_charges_e": {"C1": 0.02, "H2": 0.01, "H3": 0.02, "H4": 0.03, "C5": 0.43, "H6": 0.05, "O7": -0.92}, "work_function_eV": {"clean": 5.81, "with_it": 5.48}, "d_band_centre_of_the_bonded_atoms_when_clean_eV": -2.02, "largest_move_of_a_slab_atom_Å": 0.09, "wavenumbers_cm-1": "67 104 165 221 236 374 433 567 774 879 1006 1049 1106 1243 1334 1398 1408 2785 2887 2954 3024", "poses_and_their_eV_above_it_on_the_structures_mesh": [["C to 1 Ir; O to 1 Ir", 0.0], ["C to 1 Ir; O to 2 Ir", 0.08]], "structure_Å": "C1 0.00 0.00 2.98; H2 -1.02 0.21 2.62; H3 0.13 -1.09 3.06; H4 0.10 0.45 3.98; C5 1.03 0.60 2.05; H6 2.08 0.31 2.32; O7 0.93 1.97 1.98; Ir(s) 1.01 -0.17 0.05; Ir(s) 1.02 2.56 0.09"}, "doubts": ["Some of these results are doubtful; see the notes after them."], "notes_on_the_results": {"doubts": ["In DFT 1 of its 4 starts didn't stay whole, and the lowest of those became CH3CO* + H*, so this minimum may be a high and short-lived one, whose energy is no guide to how strongly the face binds it."]}, "run_times": ["a search for a fragment's poses with the learned potential PET-MAD (87 atoms): 577 s on 16 vCPUs (Intel Xeon).", "relaxations with a learned potential, and not DFT (87 atoms): 11 s on one shared H100.", "rev-vdW-DF2 relaxation of a slab, 5 runs (80 to 87 atoms): 58 to 356 s each on 16 vCPUs (AMD EPYC, Intel Xeon).", "rev-vdW-DF2 single point on a slab, with a search for lower electronic states, 4 runs (80 to 87 atoms): 29 to 851 s each on 16 vCPUs (AMD EPYC, Intel Xeon).", "r²SCAN+rVV10 single point on a slab, with a search for lower electronic states, 2 runs (80 to 87 atoms): 193 to 266 s each on 16 vCPUs (AMD EPYC).", "optB88-vdW single point on a slab, with a search for lower electronic states, 2 runs (80 to 87 atoms): 49 to 97 s each on 16 vCPUs (AMD EPYC, Intel Xeon).", "RPBE single point on a slab, with a search for lower electronic states, 2 runs (80 to 87 atoms): 56 to 203 s each on 16 vCPUs (AMD EPYC, Intel Xeon).", "rev-vdW-DF2 force constants of an adsorbate by finite differences in the DFT code, 2 runs (87 atoms): 411 to 607 s each on 16 vCPUs (AMD EPYC)."]}